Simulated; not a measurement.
{"material": "P4/mmm TaRu(101) on P-6m2 WN(0001)", "family": "joints between two conductors", "design": {"substrate": "WN", "film": "TaRu", "fit": 1}, "method": "One abrupt interface between two stoichiometric slabs in vacuum, at 0 K, with the film strained to the substrate. Indices are on the axes of each space group's standard setting. Each crystal was relaxed beforehand in r²SCAN+rVV10 in VASP. The learned potential PET-MAD ranked its faces and endings, and with D3 chose the arrangement, and but for magnetic metals and some other magnets set the film's thinning and inner displacements and each slab's far face, which DFT holds as they are. r²SCAN+rVV10 in our DFT code (PAW, 480 eV, dipole correction) relaxed up to 6 Å on each side of the interface, and the same atoms of each slab alone, for up to three pairs of endings. The values are those of the pair with the highest work of separation less the cost of its two cuts, which is the potential's less what the bare slabs gain in DFT.", "check_against_measurements": {"summary": "The works were compared with published values for 30 pairs. The 6 pairs of solid elements, whose values rest on estimated surface energies, were 0.27 J/m² off (root mean square), but the 24 of a metal on a carbide, nitride or boride, mostly measured as liquid drops and then raised by 28% (the median by which the solid metals' calculated surface energies exceed their liquids' measured surface tensions), were 1.3 J/m² too high on average, and their differences hardly beat predicting none (1.15 against 1.26 J/m²). The work functions of 41 faces, nearly all of elements, were 0.31 eV off, and 0.11 eV too low on average. Works between other compounds, and the distance, are unchecked. About a fifth of the library was added after this comparison: most of its magnets, ordered alloys and semimetals, every crystal of over 24 atoms, and those with Pr, Nd or a noble gas.", "properties": {"work of separation": {"bar": "missed, with an error in a change of 1.18 J/m², against a bar of 0.45 and 1.44 for predicting no change", "least_change_taken_as_resolved": "1.45 J/m²"}, "contact potential": {"bar": "missed, with an error in a change of 0.41 eV, against a bar of 0.30 and 0.82 for predicting no change", "least_change_taken_as_resolved": "0.45 eV"}}}, "warnings": ["Nothing tests how far the two crystals would react in time, or whether this interface could be grown. Other faces, endings or oxygen contents can give very different values."], "substrate": {"formula": "WN", "space_group": "P-6m2", "lattice_lengths_A": [2.845, 2.845, 2.888], "face": "(0001)", "cells_in_the_ending": 1, "outer_planes_before_relaxing": "W, N at 1.4 Å, W at 2.9 Å", "on_the_relaxed_bare_face": "each element's outermost atom lies at a depth of 0.0 Å for W and 1.4 Å for N", "bare_work_function_eV": 5.28}, "film": {"formula": "TaRu", "space_group": "P4/mmm", "lattice_lengths_A": [3.042, 3.042, 3.378], "face": "(101)", "cells_in_the_ending": 1, "outer_planes_before_relaxing": "TaRu, TaRu at 2.3 Å", "on_the_relaxed_bare_face": "each element's outermost atom lies at a depth of 0.0 Å for Ta and 0.2 Å for Ru", "note": "The lattice lengths are the unstrained crystal's, and the bare levels the strained film's.", "bare_work_function_eV": 4.66}, "fit": "5 cells of TaRu(101) on 10 of WN(0001), with [1-2-1] along [5-4-10], in 70.1 Å² and 140 atoms; the film is strained by +2.8% and −1.4% in the plane and −0.5% along its normal", "values": {"work_of_separation_J_per_m2": 6.16, "shortest_distance_across_A": 2.41, "contact_potential_eV": -0.62}, "standard_errors": {}, "definitions": {"work_of_separation_J_per_m2": "The energy to part the interface into two relaxed slabs, with the film still strained.", "shortest_distance_across_A": "The shortest distance between an atom of the substrate and one of the film.", "contact_potential_eV": "The film's work function less the substrate's, on the bare faces that join."}, "search": ["the learned potential PET-MAD, with D3's dispersion, relaxed 32 placings of 2 pairs of endings, and has a work of separation of 6.10 J/m² for this one", "WN ends, before relaxing and in one cell of its face, in W, N at 1.4 Å, W at 2.9 Å", "TaRu ends, before relaxing and in one cell of its face, in TaRu, TaRu at 2.3 Å"], "other_endings": ["in the same DFT with WN ending in N, W at 1.4 Å, N at 2.9 Å, which ranks 1.84 J/m² behind: contact potential −2.46 eV and work of separation 4.34 J/m², with a bare work function of 7.12 eV for WN and Ta–N nearest across (its joined cell's furthest atom, of Ru, moved 0.43 Å)"], "bonding": "shortest distance across 2.41 Å (Ru–W, the film's atom first); contacts within 1.17 times their covalent radii and 0.7 Å of both atoms' shortest: Ru–W 18.5 per nm² at 2.41–3.26 Å, Ta–W 18.5 per nm² at 2.64–3.18 Å", "structure": {"cell_A": [[-1.422, 7.391, 0.0], [-8.535, -4.927, 0.0], [0.0, 0.0, 38.4]], "symbols": "N W N W N W N W N W N W N W N W N W N W N W N W N W N W N W N W N W N W N W N W N W N W N W N W N W N W N W N W N W N W N W N W N W N W N W N W N W N W N W N W Ta Ru Ta Ru Ta Ru Ta Ru Ta Ru Ta Ru Ta Ru Ta Ru Ta Ru Ta Ru Ta Ru Ta Ru Ta Ru Ta Ru Ta Ru Ta Ru Ta Ru Ta Ru Ta Ru Ta Ru Ta Ru Ta Ru Ta Ru Ta Ru Ta Ru Ta Ru Ta Ru Ta Ru Ta Ru Ta Ru", "substrate_atoms": 80, "positions_from_the_learned_potential_A": [[-7.11, -0.82, 7.52], [-7.11, -2.46, 8.65], [-7.11, -0.82, 10.19], [-7.11, -2.46, 11.56], [-7.11, -0.82, 12.97], [-7.11, -2.48, 14.41], [-7.06, -0.87, 15.79], [-7.1, -2.59, 17.27], [-8.53, 1.65, 7.52], [-8.53, 0.0, 8.65], [-8.53, 1.64, 10.19], [-8.53, 0.0, 11.56], [-8.53, 1.64, 12.97], [-8.52, -0.02, 14.42], [-8.53, 1.59, 15.81], [-8.51, -0.17, 17.28], [-4.26, -0.82, 7.52], [-4.26, -2.46, 8.65], [-4.26, -0.82, 10.19], [-4.27, -2.46, 11.56], [-4.27, -0.82, 12.97], [-5.69, 4.93, 14.41], [-4.27, -0.79, 15.76], [-4.24, -2.43, 17.22], [-5.68, 1.65, 7.52], [-5.68, 0.0, 8.65], [-5.69, 1.64, 10.19], [-5.69, 0.0, 11.56], [-5.69, 1.65, 12.98], [-5.69, 0.01, 14.41], [-5.73, 1.65, 15.82], [-5.68, -0.0, 17.28], [-5.68, -3.28, 7.52], [-7.11, 2.47, 8.65], [-5.69, -3.28, 10.19], [-7.11, 2.47, 11.56], [-7.11, 4.1, 12.98], [-7.12, 2.45, 14.44], [-7.1, 4.09, 15.82], [-7.19, 2.38, 17.35], [-2.84, 1.65, 7.52], [-2.84, 0.0, 8.65], [-2.84, 1.64, 10.19], [-2.84, 0.0, 11.56], [-2.85, 1.65, 12.98], [-2.85, 0.02, 14.42], [-2.9, 1.66, 15.84], [-2.89, 0.04, 17.3], [-4.26, 4.11, 7.52], [-4.26, 2.47, 8.65], [-4.26, 4.11, 10.19], [-4.27, 2.47, 11.56], [-4.27, 4.11, 12.97], [-4.28, 2.47, 14.44], [-4.25, 4.14, 15.8], [-4.4, 2.55, 17.33], [-8.53, -3.28, 7.52], [-8.53, -4.92, 8.65], [-8.53, -3.28, 10.19], [-8.53, -4.93, 11.56], [-8.54, -3.29, 12.97], [-9.95, 2.45, 14.42], [-8.57, -3.3, 15.79], [-9.94, 2.48, 17.29], [-1.42, 4.11, 7.52], [-1.42, 2.47, 8.65], [-1.42, 4.11, 10.19], [-1.42, 2.47, 11.56], [-1.42, 4.1, 12.98], [-1.45, 2.45, 14.43], [-1.42, 4.07, 15.8], [-1.48, 2.36, 17.36], [-1.42, -0.82, 7.52], [-2.84, 4.93, 8.65], [-1.42, -0.82, 10.19], [-2.84, 4.93, 11.56], [-1.42, -0.82, 12.97], [-2.83, 4.94, 14.43], [-1.43, -0.8, 15.81], [-2.69, 5.02, 17.33], [-1.59, 4.6, 30.88], [-4.29, 3.86, 30.69], [-3.16, 2.87, 28.66], [-2.72, 5.58, 28.64], [-1.65, 4.52, 26.39], [-4.36, 3.78, 26.39], [-3.44, 2.82, 24.06], [-2.83, 5.45, 24.26], [-2.16, 4.28, 21.75], [-4.8, 3.11, 21.82], [-3.44, 1.83, 19.74], [-3.52, 4.54, 19.58], [-7.0, 3.12, 30.88], [-9.69, 2.38, 30.69], [-8.56, 1.39, 28.66], [-6.7, -3.29, 28.64], [-7.06, 3.05, 26.39], [-9.76, 2.31, 26.39], [-8.63, 0.98, 24.16], [-6.96, -3.65, 24.12], [-7.3, 2.4, 21.95], [-1.41, 6.91, 22.07], [-9.13, 0.85, 19.62], [-7.2, -3.96, 19.76], [-2.44, -0.82, 30.88], [-5.14, -1.56, 30.69], [-5.44, 4.84, 28.66], [-3.57, 0.16, 28.64], [-2.51, -0.9, 26.39], [-5.21, -1.64, 26.39], [-5.65, 4.77, 23.98], [-3.63, 0.09, 24.29], [-2.83, -1.3, 21.84], [-5.67, -2.28, 21.77], [-6.02, 3.96, 19.62], [-4.23, -0.82, 19.53], [-7.85, -2.3, 30.88], [-2.01, 1.89, 30.69], [-0.88, 0.9, 28.66], [-8.98, -1.31, 28.64], [-7.91, -2.37, 26.39], [-2.08, 1.81, 26.39], [-1.04, 0.66, 24.19], [-0.75, 3.29, 24.07], [-8.23, -2.79, 21.85], [-2.26, 1.54, 22.07], [-1.39, -0.04, 19.68], [-0.91, 3.02, 19.75], [-4.72, 1.15, 30.88], [-7.42, 0.41, 30.69], [-6.29, -0.58, 28.66], [-5.85, 2.13, 28.64], [-4.78, 1.07, 26.39], [-7.49, 0.34, 26.39], [-6.44, -0.88, 24.07], [-5.98, 1.97, 24.29], [-4.98, 0.39, 21.98], [-7.89, -0.2, 21.79], [-6.83, -1.2, 19.54], [-6.21, 1.37, 19.68]], "relaxed_positions_A": [[-7.11, -0.82, 7.52], [-7.11, -2.46, 8.65], [-7.11, -0.82, 10.19], [-7.11, -2.46, 11.56], [-7.11, -0.82, 13.0], [-7.11, -2.45, 14.42], [-7.08, -0.84, 15.81], [-7.1, -2.59, 17.31], [-8.53, 1.65, 7.52], [-8.53, 0.0, 8.65], [-8.53, 1.64, 10.19], [-8.53, 0.0, 11.56], [-8.53, 1.64, 12.99], [-8.52, -0.01, 14.43], [-8.54, 1.62, 15.81], [-8.52, -0.15, 17.34], [-4.26, -0.82, 7.52], [-4.26, -2.46, 8.65], [-4.26, -0.82, 10.19], [-4.27, -2.46, 11.56], [-4.27, -0.81, 13.0], [-5.67, 4.93, 14.42], [-4.27, -0.79, 15.77], [-4.23, -2.41, 17.24], [-5.68, 1.65, 7.52], [-5.68, 0.0, 8.65], [-5.69, 1.64, 10.19], [-5.69, 0.0, 11.56], [-5.69, 1.66, 12.99], [-5.69, 0.02, 14.42], [-5.73, 1.64, 15.82], [-5.67, -0.0, 17.29], [-5.68, -3.28, 7.52], [-7.11, 2.47, 8.65], [-5.69, -3.28, 10.19], [-7.11, 2.47, 11.56], [-7.11, 4.12, 12.99], [-7.12, 2.47, 14.44], [-7.1, 4.1, 15.81], [-7.2, 2.42, 17.34], [-2.84, 1.65, 7.52], [-2.84, 0.0, 8.65], [-2.84, 1.64, 10.19], [-2.84, 0.0, 11.56], [-2.86, 1.66, 13.01], [-2.85, 0.03, 14.43], [-2.89, 1.68, 15.85], [-2.89, 0.04, 17.29], [-4.26, 4.11, 7.52], [-4.26, 2.47, 8.65], [-4.26, 4.11, 10.19], [-4.27, 2.47, 11.56], [-4.26, 4.12, 12.99], [-4.28, 2.48, 14.45], [-4.23, 4.15, 15.8], [-4.4, 2.56, 17.32], [-8.53, -3.28, 7.52], [-8.53, -4.92, 8.65], [-8.53, -3.28, 10.19], [-8.53, -4.93, 11.56], [-8.54, -3.28, 12.99], [-9.96, 2.48, 14.43], [-8.56, -3.27, 15.82], [-9.95, 2.47, 17.3], [-1.42, 4.11, 7.52], [-1.42, 2.47, 8.65], [-1.42, 4.11, 10.19], [-1.42, 2.47, 11.56], [-1.42, 4.11, 12.99], [-1.43, 2.47, 14.45], [-1.4, 4.09, 15.82], [-1.49, 2.39, 17.4], [-1.42, -0.82, 7.52], [-2.84, 4.93, 8.65], [-1.42, -0.82, 10.19], [-2.84, 4.93, 11.56], [-1.42, -0.81, 13.0], [-2.82, 4.94, 14.44], [-1.43, -0.78, 15.81], [-2.71, 5.03, 17.33], [-1.75, 4.43, 30.9], [-4.45, 3.69, 30.7], [-3.32, 2.69, 28.68], [-2.88, 5.41, 28.66], [-1.81, 4.35, 26.4], [-4.52, 3.61, 26.4], [-3.52, 2.69, 24.09], [-2.92, 5.34, 24.28], [-2.23, 4.21, 21.82], [-4.85, 3.11, 21.82], [-3.52, 1.82, 19.73], [-3.57, 4.55, 19.53], [-7.16, 2.95, 30.9], [-9.85, 2.21, 30.7], [-8.72, 1.22, 28.68], [-6.86, -3.46, 28.66], [-7.22, 2.87, 26.4], [-9.92, 2.13, 26.4], [-8.72, 0.94, 24.16], [-7.01, -3.68, 24.18], [-7.36, 2.37, 21.98], [-1.5, 6.85, 22.07], [-9.25, 0.83, 19.68], [-7.26, -3.97, 19.73], [-2.6, -0.99, 30.9], [-5.3, -1.73, 30.7], [-5.59, 4.67, 28.68], [-3.73, -0.01, 28.66], [-2.67, -1.07, 26.4], [-5.37, -1.81, 26.4], [-5.75, 4.65, 24.03], [-3.74, -0.02, 24.31], [-2.94, -1.38, 21.89], [-5.72, -2.3, 21.79], [-6.08, 3.94, 19.64], [-4.27, -0.82, 19.54], [-8.01, -2.47, 30.9], [-2.17, 1.72, 30.7], [-1.04, 0.72, 28.68], [-9.14, -1.49, 28.66], [-8.07, -2.55, 26.4], [-2.24, 1.64, 26.4], [-1.14, 0.56, 24.19], [-0.79, 3.23, 24.17], [-8.3, -2.83, 21.9], [-2.34, 1.46, 22.07], [-1.45, -0.01, 19.71], [-0.97, 2.99, 19.78], [-4.88, 0.98, 30.9], [-7.57, 0.24, 30.7], [-6.45, -0.75, 28.68], [-6.01, 1.96, 28.66], [-4.94, 0.9, 26.4], [-7.65, 0.16, 26.4], [-6.51, -0.9, 24.07], [-6.06, 1.88, 24.31], [-5.06, 0.37, 21.98], [-7.96, -0.24, 21.83], [-6.88, -1.21, 19.62], [-6.38, 1.34, 19.61]], "largest_force_eV_per_A": 0.075}, "run_times": ["structure search with the learned potential PET-MAD and D3 (140 atoms): 264 s on 16 vCPUs (AMD EPYC).", "r²SCAN+rVV10 relaxation of a slab in our DFT code, 5 runs (60 to 140 atoms): 56 to 719 s each on 16 vCPUs (AMD EPYC, Intel Xeon).", "r²SCAN+rVV10 single point of a slab in our DFT code, 2 runs (140 atoms): 177 to 213 s each on 60 vCPUs (AMD EPYC).", "r²SCAN+rVV10 single point of a slab in our DFT code, 3 runs (60 to 80 atoms): 74 to 196 s each on 16 vCPUs (AMD EPYC, Intel Xeon)."]}